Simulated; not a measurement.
{"material": "amorphous Sb₃₀Ge₁₄Se₄₀Te₁₆", "family": "infrared chalcogenide glasses", "design": {"base": "Se", "second": "Sb", "second_percent": 30, "third": "Ge", "third_percent": 14, "fourth": "Te", "fourth_percent": 16}, "nominal_atomic_percent": {"Ge": 14.0, "Sb": 30.0, "Se": 40.0, "Te": 16.0}, "method": "One cell of this glass, which learned potentials quenched from the melt and DFT then relaxed. One cell's values scatter about the glass's. The melts were cooled under a load, which was chosen to bring six trial glasses near their measured densities. So fast a quench leaves more disorder than a real glass has, and the composition may really crystallise or unmix. VASP then calculated the cells in r²SCAN+rVV10 at one k-point, without spin. A cell counts as relaxed if no force is over 0.15 eV/Å. A learned potential proposes how the ions follow a strain or a field, and directions in which it slides are pinned. That can leave one cell's modulus a fifth too high. The moduli are Voigt's averages, an upper bound. Neighbours are counted within 0.4 Å of the sum of their covalent radii but not across four-membered rings, and their means are over the atoms. The mean bond length averages each kind of bond's median. The formation energy is from the elements' crystals and molecules, whose runs had their own cutoff and k-meshes, with no correction. The electrons' responses are plain r²SCAN's. The spectrum is of independent electrons on a finer mesh, with the empty bands raised by HSE06's shift. Tauc's line is fitted where α is 100,000 to 400,000 per cm. The index is at 1550 nm, from that spectrum alone. The index leaves out the defects' absorption, below the Tauc gap or under 0.25 eV in r²SCAN. A nearly gapless cell's index can be a fifth from the others'.", "check_against_measurements": {"summary": "Against measurements on chalcogenide films and glasses, this method's mean error, and its root-mean-square error in a change, were: density 3% low and 4% (32 cases, and 1 with no value); Young's modulus 14% low and 20% (32 cases); index 7% high and 11% (18 cases); dielectric constant κ 4% high and 24% (8 cases, and 2 with no value); Tauc gap 22% low and 29% (27 cases). Over amorphous materials of all sorts, they were 1% high and 2% for 50 bond lengths, and 1% high and 13% for 53 coordination numbers. Between like materials the Tauc gap did no better than predicting no change. There were too few cases to judge dielectric constant κ. No formation energy or thermal conductivity was compared.", "properties": {"density": {"bar": "met", "least_change_taken_as_resolved": "10%"}, "Young's modulus": {"bar": "missed, with an error in a change of 20%, against a bar of 13% and 44% for predicting no change", "least_change_taken_as_resolved": "22%"}, "refractive index": {"bar": "missed, with an error in a change of 11%, against a bar of 3.5% and 22% for predicting no change", "least_change_taken_as_resolved": "13%"}, "mean bond length": {"bar": "missed, with an error in a change of 2.7% among films, against a bar of 2% and 22% for predicting no change", "least_change_taken_as_resolved": "4%"}, "mean coordination number": {"bar": "missed, with an error in a change of 13% (15% among films), against a bar of 10% and 69% for predicting no change", "least_change_taken_as_resolved": "17%"}}, "failed": {"Tauc gap, between like materials": "an error in a change of 29%, against a bar of 9% and 24% for predicting no change"}}, "atoms_in_the_cell": {"Ge": 14, "Sb": 30, "Se": 40, "Te": 16}, "density_g_per_cm3": 5.219, "youngs_modulus_gpa": 20.644, "mean_coordination": 2.72, "mean_bond_length_angstrom": 2.655, "formation_energy_ev_per_atom": -0.109, "bulk_modulus_gpa": 17.661, "shear_modulus_gpa": 7.909, "failures": [], "structure_from_the_learned_potential": {"cubic_cell_side_angstrom": 14.432, "positions_angstrom": {"Ge": [[3.193, 9.554, 11.762], [0.194, 13.931, 13.115], [9.636, 9.091, 3.089], [5.743, 3.144, 6.28], [6.313, 7.967, 14.241], [13.197, 6.297, 4.374], [12.636, 1.304, 4.632], [14.367, 6.863, 12.964], [2.653, 6.207, 3.861], [1.806, 13.085, 5.214], [7.069, 8.331, 5.481], [10.652, 12.321, 7.066], [12.629, 4.017, 7.255], [2.796, 10.918, 8.563]], "Sb": [[8.921, 2.905, 11.636], [4.989, 13.637, 8.086], [10.681, 12.64, 4.403], [8.713, 13.122, 0.226], [0.811, 14.38, 8.905], [0.98, 11.544, 12.156], [14.212, 7.766, 6.433], [2.645, 5.612, 10.854], [13.794, 9.977, 13.957], [7.29, 10.439, 2.653], [10.851, 5.851, 10.472], [2.351, 4.318, 8.223], [3.745, 1.402, 3.592], [8.69, 0.901, 7.387], [4.319, 8.904, 1.375], [13.291, 13.519, 0.958], [7.384, 13.615, 11.173], [7.128, 2.936, 13.902], [0.73, 3.446, 1.632], [3.052, 13.092, 1.407], [10.933, 4.369, 1.196], [9.195, 9.251, 8.081], [7.877, 5.299, 8.174], [11.761, 12.766, 10.545], [8.763, 2.468, 1.839], [3.327, 9.63, 5.274], [5.324, 5.172, 2.417], [3.665, 1.428, 11.76], [6.927, 10.046, 11.355], [12.899, 8.159, 2.231]], "Se": [[3.692, 3.488, 5.141], [2.886, 0.236, 6.869], [14.014, 11.419, 10.036], [11.831, 14.026, 8.228], [8.352, 5.68, 11.126], [0.366, 4.819, 11.86], [7.633, 12.974, 2.6], [13.164, 13.307, 4.595], [0.599, 4.722, 4.015], [10.15, 6.804, 7.873], [1.85, 2.112, 10.019], [12.741, 2.489, 1.661], [1.195, 11.221, 6.797], [7.47, 10.66, 5.289], [7.585, 4.385, 5.557], [4.203, 3.941, 12.151], [1.883, 1.03, 13.794], [9.313, 9.373, 10.646], [1.172, 1.249, 3.139], [11.59, 10.329, 7.983], [13.759, 6.086, 0.691], [11.802, 11.785, 14.114], [8.385, 12.767, 7.948], [12.748, 8.339, 12.102], [3.659, 6.35, 0.8], [10.291, 0.567, 0.954], [10.041, 0.881, 5.091], [11.586, 4.694, 5.215], [5.171, 7.915, 4.102], [6.395, 0.824, 5.971], [1.883, 8.218, 13.445], [11.547, 9.901, 4.231], [3.12, 12.839, 10.046], [10.52, 7.909, 1.207], [2.179, 8.882, 9.577], [8.843, 7.205, 4.408], [9.66, 0.137, 11.742], [5.089, 3.915, 8.446], [0.785, 11.824, 1.668], [4.936, 10.88, 7.582]], "Te": [[6.256, 7.637, 7.896], [6.343, 1.451, 9.881], [6.346, 0.092, 13.732], [5.493, 7.569, 11.758], [11.347, 3.801, 12.868], [4.13, 12.107, 3.977], [4.319, 2.79, 1.218], [7.567, 5.827, 0.689], [13.222, 0.676, 11.255], [14.298, 2.059, 6.822], [10.843, 3.329, 9.036], [4.474, 11.416, 14.115], [8.273, 9.707, 13.835], [13.842, 5.919, 8.554], [2.492, 6.875, 6.56], [1.508, 8.65, 3.287]]}}, "structure_relaxed_by_dft": {"cubic_cell_side_angstrom": 14.644, "positions_angstrom": {"Ge": [[3.698, 9.634, 11.799], [0.579, 14.12, 13.338], [9.624, 9.108, 2.965], [5.726, 3.112, 6.242], [6.123, 7.86, 14.34], [13.128, 6.57, 4.381], [13.529, 1.612, 4.65], [0.304, 7.01, 13.074], [2.427, 6.346, 3.987], [1.825, 13.022, 5.104], [7.311, 7.689, 5.489], [10.735, 12.638, 7.216], [12.696, 4.421, 7.268], [3.077, 11.386, 8.642]], "Sb": [[9.176, 2.672, 11.669], [4.482, 14.514, 8.181], [11.182, 13.359, 4.657], [9.201, 13.156, 0.782], [0.145, 13.727, 8.9], [1.52, 11.716, 12.529], [14.246, 8.091, 6.381], [2.883, 5.655, 10.888], [14.429, 10.186, 14.267], [7.317, 10.542, 3.024], [10.819, 5.882, 10.581], [2.595, 3.997, 8.49], [3.484, 1.358, 3.778], [8.556, 1.05, 7.243], [4.12, 8.419, 1.477], [13.626, 13.807, 0.852], [8.033, 13.645, 11.577], [7.356, 2.66, 13.983], [0.525, 4.098, 1.412], [2.949, 13.231, 1.755], [11.109, 4.636, 0.888], [8.996, 9.488, 8.506], [7.747, 5.518, 8.419], [11.967, 12.821, 10.93], [9.035, 2.681, 1.717], [3.526, 9.422, 5.407], [5.587, 4.853, 2.445], [3.695, 1.639, 11.942], [7.224, 10.052, 11.498], [12.884, 8.636, 2.485]], "Se": [[3.736, 3.676, 5.027], [2.471, 0.288, 6.555], [14.168, 11.489, 10.096], [11.902, 14.229, 8.635], [8.304, 5.451, 11.189], [0.572, 4.983, 11.89], [8.077, 13.034, 3.116], [13.651, 13.848, 5.379], [0.251, 4.93, 3.932], [9.791, 7.137, 7.74], [1.919, 1.989, 10.07], [12.916, 2.812, 1.34], [1.405, 11.321, 6.931], [7.512, 10.186, 5.557], [7.632, 4.239, 5.627], [4.403, 4.119, 12.298], [1.963, 1.299, 13.962], [9.6, 9.186, 11.026], [0.979, 1.554, 3.06], [11.383, 10.522, 8.082], [14.097, 6.457, 0.587], [12.399, 11.923, 14.134], [8.483, 13.129, 7.845], [13.474, 8.655, 12.234], [3.561, 5.887, 1.113], [10.579, 0.606, 1.365], [10.316, 1.12, 5.291], [11.486, 5.077, 5.306], [5.111, 7.751, 3.941], [6.226, 0.748, 5.912], [2.354, 8.251, 13.491], [11.453, 9.861, 4.359], [2.743, 13.293, 10.044], [10.806, 8.523, 0.942], [2.691, 9.261, 9.572], [8.875, 6.992, 3.72], [10.215, 0.135, 12.325], [5.193, 3.504, 8.565], [0.598, 12.078, 2.005], [5.197, 11.986, 7.77]], "Te": [[5.83, 7.599, 8.484], [6.819, 1.168, 10.315], [6.903, 14.307, 14.149], [5.658, 7.616, 11.593], [11.631, 4.018, 12.777], [4.288, 12.028, 3.977], [4.727, 2.375, 1.364], [7.5, 5.652, 0.36], [13.723, 0.431, 11.373], [14.453, 2.535, 7.032], [10.939, 3.488, 8.987], [3.853, 11.711, 14.253], [7.654, 10.032, 14.277], [13.655, 6.43, 8.616], [2.191, 6.978, 6.711], [1.429, 8.951, 3.563]]}}, "run_times": ["melt and quench on a learned NEP in LAMMPS, and an anneal on PET-MAD-S 1.6, 6 runs (100 atoms): 1,017 to 1,282 s each on 4 vCPUs (AMD EPYC).", "r²SCAN+rVV10 relaxation in VASP, 6 runs (100 atoms): 1,000 to 2,300 s each on 16 vCPUs (AMD EPYC).", "r²SCAN response to a field in VASP, 3 runs (100 atoms): 1,826 to 3,562 s each on 16 vCPUs (AMD EPYC).", "r²SCAN+rVV10 force constants in VASP, 3 runs (100 atoms): 627 to 755 s each on 16 vCPUs (AMD EPYC).", "r²SCAN+rVV10 elastic constants in VASP, 6 runs (100 atoms): 894 to 1,393 s each on 16 vCPUs (AMD EPYC).", "HSE06 levels in VASP, 4 runs (100 atoms): 205 to 322 s each on 16 vCPUs (AMD EPYC, Intel Xeon).", "r²SCAN optical spectrum in VASP, 4 runs (100 atoms): 634 to 826 s each on 16 vCPUs (AMD EPYC, Intel Xeon).", "r²SCAN response to a field in VASP, with no result: 9,199 s on 16 vCPUs (AMD EPYC)."]}